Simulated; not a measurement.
{"film": "amorphous In–Ga–Zn oxide (In:Ga:Zn = 5:1:3)", "defect": "one added H", "series": "Added H atoms in amorphous In–Ga–Zn oxide (In:Ga:Zn = 5:1:3), from site to site", "method": "Plane-wave PAW DFT in our DFT code, at the one k-point (¼, ¼, ¼) and at the film's own fixed lattice. r²SCAN found the structures, with the middle of a smooth cutoff at 330 eV in the searches and then at 540 eV. HSE06, DD-PBE0 and HISS are single points at those structures, at 510 eV. DD-PBE0 has 1/ε∞ = 0.255 of exact exchange, by the film's calculated ε∞, and HISS is a double range-separated hybrid. An even number of electrons was relaxed without spin, and then tested for a lower magnetic state in r²SCAN, but in the hybrids only at saddles with a narrow gap. \"HSE06, relaxed\" is no single point, but has each structure converged again in HSE06. At each charge DFT relaxed starting structures about the site, and for a full shell that stayed there a learned potential proposed more. The lowest form at the site was taken, which needn't be the lowest in the cell. Where hops were searched, it then settled, step by step, into any lower minimum that it reaches with its electrons kept, either over less than 0.2 eV or, if that minimum is no hop away, by a way no higher than its lowest hop. Values are for the settled form unless they say otherwise. H was searched throughout one sphere, of radius 3.5 Å about an O, so its forms lie at different places. At +1 it's a hydroxyl. At −1 it was searched as H⁻ on metal, and separately as a hydroxyl beside two electrons that metals trap within 4.2 Å of the H, and a level takes the lower of those in each method unless it says otherwise. That second search mostly began by drawing two metals together as the O between them made way. It had no learned potential, hops or settling, so how fast its form arises is unknown, and charge 0 wasn't started from it. A formation energy has the Fermi level at the conduction edge, counts O from ½O₂ and H from ½H₂ at rest, and has Kumagai and Oba's correction for a charge's images. A level (q/q′) is the Fermi level at which those charges tie. Levels are counted from the same method's conduction edge in the perfect cell, with its atoms at rest, so a negative one is in the gap and a positive one in the band. That edge is at Γ, from a 2×2×2 mesh. Electrons that spread over more than a quarter of the atoms are the band's, and give no value. Atoms' shares and charges, lengths and harmonic wavenumbers are r²SCAN's. A free energy adds the ideal gas and three modes for each atom that comes or goes, and no other change in the film's vibrations or edges. To see whether the glass itself had relaxed, each full shell's form was undone, with any missing O put back in the best of up to 25 holes. A form one hop away wasn't, and may include such a gain. It's the end of one of the lowest few hops, and others may end lower. In, Ga and Zn count as bonded to O within 2.65, 2.35 and 2.5 Å, and to H within 2.45, 2.2 and 2.25. A bond to O is broken or made if it passes that by 0.15 Å on both sides. Coordinates are in Å from the O, the vacant site, the H or the middle of two H.", "film's_making": "The film is modelled by 6 cubic, periodic and stoichiometric cells of 168 atoms, with no surface and no hydrogen of their own. A learned potential cooled each from a melt, at 10 K/ps from 1,900 to 700 K, at no pressure. 2 more of this film's cells were dropped for beginning to crystallise. r²SCAN relaxed the cells to zero pressure, though a cube keeps a shear stress of about 1 GPa, and aged them: it put a vacancy (neutral, and +2) or a proton at each O, or a hydride beside each metal atom, relaxed, undid that and relaxed again, and kept any form that was over 0.04 eV lower with no O–O or metal–metal bond. A wider search can still find lower ones. A sputtered or ALD film isn't made so, and its structure may differ.", "known_errors": "At 34 sites r²SCAN's search was repeated with twice the effort and another seed. Of their 60 forms, 49 kept their energy within 0.05 eV. Seven came out lower, by up to 0.4 eV (about 30% of r²SCAN's gap), and four higher, by up to 0.75. Forms in five compositions were relaxed again in cells eight times as large, in r²SCAN at the lower cutoff and with no new search. Some bare vacancies then gave their electrons to the band, and fell by 0.4 to 1.5 eV (30% of r²SCAN's gap or more), so the small cell can hold forms that a film wouldn't. They were all three neutral ones whose filled level lay within 0.3 eV of the conduction edge, three of 13 from there to 0.7, and seven of nine at +1 within 0.6, but none of 13 deeper forms. With electrons kept at the defect, 39 levels moved by 0.05 eV (root mean square; 4% of that gap), and 81 formation energies by 0.06, but 20 others, in which more than five atoms move over 0.5 Å, by 0.18 (15%). At the same structures, 16 r²SCAN levels differed in VASP by 0.04 eV, and 40 formation energies by 0.07 (root mean squares; 3 and 5% of the gap). From each method's conduction edge, 29 levels lay on average 0.57 eV higher in r²SCAN than in the RPA with G₀W₀'s edge, and 0.40 higher in HSE06 (19 and 14% of G₀W₀'s gap). DD-PBE0's and HISS's differed from the RPA's by 2 and 5% of it (root mean squares), though their gaps are 17% wider. Those tests were made before the hydroxyl was searched at −1. With about twice the starts its energy stayed within 0.05 eV at 17 of 24 sites, fell at six, by up to 0.3 eV (about 25% of r²SCAN's gap), and rose at one, by 0.4. A site then also starts from the whole cell's other minima, which lowered about one in eight, by a median of 0.3 eV and up to 1.2. Others may be missed by as much. In cells eight times as large, 20 forms with two electrons trapped beside one H were relaxed again too. Five of the nine whose filled level lay over r²SCAN's conduction edge or within 0.3 eV of it gave them to the band, but none of 11 deeper ones. With their electrons kept, their levels moved by 0.05 eV (root mean square; 3% of r²SCAN's gap). With the hydroxyl, 13 r²SCAN levels differed in VASP by 0.02 eV (2% of the gap), and 11 lay on average 0.57 eV over the RPA's, HSE06's 0.36 over, DD-PBE0's 0.04 under and HISS's 0.06 over (19, 12, 1 and 2% of G₀W₀'s gap). The correction for images puts its whole charge at the H, which by a model of two point charges lowers its level by about 0.02 eV.", "lab_check": "We found no measured thermodynamic level or formation energy of this defect in an amorphous film, so those and their trends with composition are unchecked. r²SCAN and HSE06 make H a shallow donor in crystalline ZnO, In₂O₃ and β-Ga₂O₃, as H or muonium is observed to be, while DD-PBE0 and HISS put its (+1/−1) level 0.3 eV under β-Ga₂O₃'s conduction edge. In dense amorphous InGaZnO₄ each method makes the lowest H⁺ stabler than the lowest H⁻ up to the conduction edge, in all eight cells, and in HSE06 no neutral atom was stable at any of 58 sites, as measured carriers and muons imply. A hydroxyl beside two trapped electrons, which was searched after that check, is stabler than the cell's lowest H⁺ at the edge in one of them in DD-PBE0 and HISS, and in none in r²SCAN or HSE06. With no bar set, H⁻'s filled level there (at the 50 or so sites where it stood out from the valence band) was on average 27% shallower in HSE06 than a measured state that grows with H but may be OH's, and 3 to 6% deeper in HISS and DD-PBE0. Five of hydrogen's harmonic wavenumbers in crystalline ZnO and In₂O₃ were 5.3% from measured ones in r²SCAN (root mean square, with the stretches' anharmonicity taken out), which just misses our bar of 5%. HSE06's gap of amorphous InGaZnO₄ is 21% under measured ones, and DD-PBE0's and HISS's are 8 to 9% over.", "cell": {"atoms": "In40 Ga8 Zn24 O96", "side_Å": 12.89, "film's_density_g/cm³": 6.31}, "site": "cell 6, site 78, an O that was chosen at random, apart from its cell's others", "cell's_gap_eV": {"r²SCAN": 1.07, "HSE06": 2.14, "DD-PBE0": 2.88, "HISS": 3.07, "HSE06, relaxed": 2.16}, "calculated_static_permittivity_in_the_correction": 14.3, "charges": [{"charge": "+1", "starting_structures": "56, of which 11 went to another place or bonding", "hydrogen_is": "a hydroxyl", "hydrogen": [{"nearest_O_Å": 0.997, "next_O_Å": 1.72, "between_those_O_Å": 2.66, "nearest_O's_metals": "Zn at 2.02 Å (4 O), Zn at 2.03 Å (4 O), Zn at 2.08 Å (4 O)", "Bader_charge_e": 0.61}], "from_the_chosen_site_Å": 2.56, "film's_change": {"furthest_move": "O by 0.56 Å", "move_over_0.5_Å": "1 O", "bonds_broken": "1 In–O", "bonds_made": "1 In–O"}, "atoms_within_3.5_Å_xyz": "H 0.00 0.00 0.00; O -0.46 0.50 -0.73; O 0.85 -1.33 0.70; Zn 1.12 0.49 -2.00; Zn -1.57 -1.11 -1.44; O -0.87 0.19 2.40; Zn -0.84 2.41 -0.22; In -0.86 -2.05 1.62; O -2.43 -1.34 0.34; O 0.74 2.64 0.83; Zn 2.00 -0.77 2.06; O -0.32 -2.58 -1.52; Zn 0.31 1.68 2.52; In -2.72 0.59 1.31; In 1.62 -2.71 -0.80; O 2.17 -1.11 -2.17; O 2.57 1.76 -1.43", "H's_wavenumbers_cm⁻¹": [3110, 1112, 1020], "formation_energy_eV": {"r²SCAN": -1.46, "HSE06": -1.39, "DD-PBE0": -1.08, "HISS": -1.12, "HSE06, relaxed": -1.35}, "of_which_the_images'_correction_in_r²SCAN_eV": 0.1, "to_add_for_a_free_energy_eV": {"for its H, against 0.05 bar of H₂": {"100 °C": 0.44}}}, {"charge": "0", "searched_without": "any start from the hydroxyl beside trapped electrons, which with one electron may be a form too, and the lowest", "starting_structures": "2, of which 2 gave electrons to the conduction band", "no_form": "r²SCAN found none here, and the hybrids weren't tried."}, {"charge": "−1", "searched_as": "H⁻ on metal", "starting_structures": "45, of which 14 went to another place or bonding and 18 gave electrons to the conduction band", "hydrogen_is": "H on metal", "hydrogen": [{"nearest_O_Å": 2.54, "its_metals": "Zn at 1.73 Å (4 O), Zn at 1.94 Å (4 O), In at 2.27 Å (5 O)", "Bader_charge_e": -0.5}], "from_the_chosen_site_Å": 3.65, "film's_change": {"furthest_move": "O by 1.09 Å", "move_over_0.5_Å": "1 O, 2 Zn and 1 Ga", "bonds_broken": "1 Ga–O and 2 Zn–O", "bonds_made": "3 In–O and 2 Zn–O"}, "atoms_within_3.5_Å_xyz": "H 0.00 0.00 0.00; Zn -0.46 -1.16 1.20; Zn -1.17 -0.31 -1.51; In 2.24 -0.18 0.36; Ga -0.01 2.29 -0.63; O -0.08 1.26 -2.21; O 1.79 1.76 -0.45; O -1.55 -2.10 -0.04; O -0.64 0.62 2.49; O 1.38 -2.02 1.03; O -1.77 2.32 -0.10; Zn -2.29 1.33 1.52; O -0.22 -1.63 -2.61; Ga 0.85 1.72 2.52; O 2.76 -0.72 -1.61; O 2.11 0.26 2.54; O 0.34 3.02 1.37; O -3.10 0.09 -1.29", "H's_wavenumbers_cm⁻¹": [1358, 849, 689], "highest_filled_Kohn–Sham_level_with_over_8%_on_H,_where_near_or_over_the_valence_edge_eV": {"r²SCAN": -0.76, "HSE06": -1.7, "DD-PBE0": -2.42, "HISS": -2.5, "HSE06, relaxed": -1.77}, "formation_energy_eV": {"r²SCAN": 1.6, "HSE06": 1.45, "DD-PBE0": 1.12, "HISS": 1.03, "HSE06, relaxed": 1.41}, "of_which_the_images'_correction_in_r²SCAN_eV": 0.08, "to_add_for_a_free_energy_eV": {"for its H, against 0.05 bar of H₂": {"100 °C": 0.29}}}, {"charge": "−1", "searched_as": "a hydroxyl beside two trapped electrons", "starting_structures": "99, of which 67 gave electrons to the conduction band, 11 went to another place or bonding and 1 trapped their charge elsewhere in the film", "hydrogen_is": "a hydroxyl", "hydrogen": [{"nearest_O_Å": 0.98, "next_O_Å": 2.0, "between_those_O_Å": 2.93, "nearest_O's_metals": "Zn at 1.98 Å (4 O), In at 2.23 Å (6 O)", "Bader_charge_e": 0.58}], "trapped_electrons": {"of_the_highest_filled_level": "In with 4 O has 18% (and gains 0.56 e), Zn with 4 O has 12% (and gains 0.22 e)", "closest_of_those_metals": "In–Zn at 2.61 Å, against 3.14 in the perfect film"}, "from_the_chosen_site_Å": 3.01, "film's_change": {"furthest_move": "O by 1.28 Å", "move_over_0.5_Å": "1 O and 1 Zn", "bonds_broken": "1 In–O, 1 Ga–O and 1 Zn–O", "bonds_made": "1 Zn–O"}, "atoms_within_3.5_Å_xyz": "H 0.00 0.00 0.00; O 0.80 -0.55 0.13; O -1.57 0.82 -0.92; Zn -0.13 0.77 -2.24; Zn 0.66 -1.64 1.78; In 0.64 -2.32 -1.21; O 0.96 -0.78 -2.69; O 1.41 2.02 -1.73; In -1.89 -1.92 1.34; O -1.44 -2.30 -1.37; O -2.00 0.52 2.24; O -0.39 3.01 0.64; Zn -2.60 -0.71 -1.54; Zn -0.79 1.97 2.29; Ga 1.25 2.92 -0.12; Zn -1.98 2.64 -0.45; O 2.56 2.03 0.79", "H's_wavenumbers_cm⁻¹": [3437, 948, 849], "trapped_electrons'_Kohn–Sham_level_eV": {"r²SCAN": 0.39, "HSE06": 0.09, "DD-PBE0": -0.52, "HISS": -0.14, "HSE06, relaxed": -0.31}, "formation_energy_eV": {"r²SCAN": 0.81, "HSE06": 0.82, "DD-PBE0": 0.55, "HISS": 0.77, "HSE06, relaxed": 0.72}, "of_which_the_images'_correction_in_r²SCAN_eV": 0.08, "to_add_for_a_free_energy_eV": {"for its H, against 0.05 bar of H₂": {"100 °C": 0.44}}, "relaxed_at_+1,_in_r²SCAN_at_the_lower_cutoff": {"over_the_form_given_at_+1_eV": 0.01, "film's_furthest_atom_from_its_first_place_Å": 0.42}}], "level_(+1/−1)_from_the_conduction_edge_eV": {"r²SCAN": 1.13, "HSE06": 1.11, "DD-PBE0": 0.81, "HISS": 0.95, "HSE06, relaxed": 1.03}, "that_level_with_each_form_at_−1_eV": {"searched as H⁻ on metal": {"r²SCAN": 1.53, "HSE06": 1.42, "DD-PBE0": 1.1, "HISS": 1.08, "HSE06, relaxed": 1.38}, "searched as a hydroxyl beside two trapped electrons": {"r²SCAN": 1.13, "HSE06": 1.11, "DD-PBE0": 0.81, "HISS": 0.95, "HSE06, relaxed": 1.03}}, "stable_charge_at_the_conduction_edge,_before_any_hop": {"r²SCAN": "+1", "HSE06": "+1", "DD-PBE0": "+1", "HISS": "+1", "HSE06, relaxed": "+1"}, "those_methods_agree_on_it": true, "repeats": [{"method": "Exact exchange with RPA correlation in our DFT code, on r²SCAN's orbitals, with a screening cutoff of 200 eV and at the same k-point and structures. The program warns of so coarse a mesh, but in one InGaZnO₄ cell a 2×2×2 one moved a level and two barriers by under 0.01 eV (about 1% of a barrier). The gap and the edge are G₀W₀'s, on r²SCAN, with a 2×2×2 mesh and a screening cutoff of 100 eV, and the images' correction is r²SCAN's.", "cell's_gap_eV": 2.39, "level_(+1/−1)_with_the_first_form_at_−1,_from_the_conduction_edge_eV": 1.06}], "notes": ["In the first form at −1, it settled outside the places or the bonding that were searched, and the values are for where it went.", "In the second form at −1, in r²SCAN, HSE06 and HISS, the highest filled level lies over the conduction edge or within 0.3 eV of it, so in a larger cell the band may take its electrons."], "note_on_the_runs": "A run of rough relaxations has up to four, with the time of all and the steps of the longest.", "run_times": ["rough r²SCAN relaxations of a search, in our DFT code, 34 runs (168 to 169 atoms): 57 to 498 s each on 8 vCPUs (AMD EPYC).", "relaxations with a learned potential, and not DFT, 2 runs (169 atoms): 7 to 8 s each on one shared H100.", "r²SCAN relaxation and single point, in our DFT code, 6 runs (168 to 169 atoms): 220 to 719 s each on 8 vCPUs (AMD EPYC, Intel Xeon).", "single points in HSE06, DD-PBE0, HISS, with the search for lower states, in our DFT code, 3 runs (168 to 169 atoms): 38 to 61 s each on one H200.", "HSE06 relaxation and single point, in our DFT code, 3 runs (168 to 169 atoms): 21 to 23 s each on one H200.", "r²SCAN force constants by finite differences, in our DFT code, 3 runs (169 atoms): 259 to 639 s each on 8 vCPUs (AMD EPYC, Intel Xeon).", "the molecule H₂ in each method, in our DFT code (2 atoms): 44 s on one H200.", "rough r²SCAN relaxations of a search, in our DFT code, 27 runs (168 to 169 atoms): 169 to 4,356 s each on 4 vCPUs (AMD EPYC, Intel Xeon).", "single points in HSE06, DD-PBE0, HISS, with the search for lower states, in our DFT code (169 atoms): 42 s on one H100.", "HSE06 relaxation and single point, in our DFT code (169 atoms): 26 s on one H100.", "single point with r²SCAN, then GW, in our DFT code (168 atoms): 45 s on one H200.", "single point with r²SCAN, then the RPA, in our DFT code, 2 runs (169 atoms): 91 to 93 s each on one H200.", "single points in r²SCAN, HSE06, DD-PBE0, HISS, with the search for lower states, in our DFT code (168 atoms): 125 s on one H200.", "single points in HSE06, with the search for lower states, in our DFT code (168 atoms): 42 s on one H200."]}